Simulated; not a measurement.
{"formula": "Mg2ZnP2", "space_group": "P3m1", "property": "point defect", "of": {"defect": "Zn on P's site", "site": ["P", "1a", 0, 0, 0.6099]}, "method": {"name": "r²SCAN supercell at one k-point, searched from several starting structures in PBEsol, corrected for its size, and set against HSE06's band edges", "program": "VASP 6.6.1, with our DFT code for the band edges and the permittivity, and pydefect 0.10.1 for the correction"}, "notes": ["The remaining notes are on the crystal's structure and ground state.", "The gap in r²SCAN is typically 20 to 30% too narrow, by our tests."], "caution": "Some of these results are doubtful; see the notes after them.", "values": {"host_band_gap_eV": 1.65, "stable_charges": [3, 1, 0, -1, -2, -3], "further_charges_may_be_stable": true, "transition_levels": [{"charges": "+3/+1", "above_valence_band_eV": 0.49, "below_conduction_band_eV": 1.16}, {"charges": "+1/0", "above_valence_band_eV": 0.8, "below_conduction_band_eV": 0.85}, {"charges": "0/-1", "above_valence_band_eV": 0.97, "below_conduction_band_eV": 0.68}, {"charges": "-1/-2", "above_valence_band_eV": 1.33, "below_conduction_band_eV": 0.32}, {"charges": "-2/-3", "above_valence_band_eV": 1.62, "below_conduction_band_eV": 0.03}], "formation_energy_with_fermi_level_at_valence_band_top_eV": {"+3": 0.46, "+2": 1.02, "+1": 1.45, "0": 2.25, "-1": 3.22, "-2": 4.55, "-3": 6.18}, "formation_energy_with_fermi_level_in_mid_gap_eV": 2.25, "growth_for_these_energies": {"favours_the_defect": "most", "chemical_potentials_from_elements_at_0_K_eV": {"Zn": 0.0, "P": -0.8}, "in_equilibrium_with": ["the phases into which the crystal would decompose, in its place", "elemental Zn", "solid Mg₃P₂ from the Materials Project", "solid MgZn₂P₂ (structure by analogy)"]}, "opposite_growth": {"chemical_potentials_from_elements_at_0_K_eV": {"Zn": -0.3, "P": -0.35}, "in_equilibrium_with": ["the phases into which the crystal would decompose, in its place", "solid Mg₃P₂ from the Materials Project", "solid MgZn₂P₂ (structure by analogy)", "solid ZnP₂ from the Materials Project"], "adds_to_formation_energy_eV": 0.75}, "unpaired_electrons": {"+3": 0, "+1": 0, "0": 1, "-1": 0, "-2": 1, "-3": 0}, "capture_of_a_carrier": {"charge_before": 1, "captures": "electron", "zero_phonon_line_eV": 0.85, "relaxation_energy_eV": 0.38, "mean_phonon_energy_meV": 23, "huang_rhys_factor": 16.5, "classical_barrier_to_nonradiative_capture_eV": 0.14, "emission_peak_if_radiative_eV": 0.47, "emission_width_at_300_K_eV": 0.34}}, "structure": {"cell": {"a": 4.015, "c": 6.551}, "sites": [["Mg", "1a", 0, 0, 0], ["Mg", "1b", "1/3", "2/3", 0.3596], ["Zn", "1c", "2/3", "1/3", 0.7272], ["P", "1a", 0, 0, 0.6099], ["P", "1c", "2/3", "1/3", 0.1335]], "relaxed_in": "r²SCAN", "starting_structure": "a calculated one from the Materials Project"}, "ground_state": {"method": "r²SCAN", "program": "our DFT code", "energy_above_hull_meV_per_atom": 15, "magnetic_order": "none"}, "notes_on_the_results": {"notes": ["Charges from +3 to −3 were calculated, in a supercell of 50 atoms whose images lie 9.6 Å apart. There, at one mean-value k-point, away from Γ, VASP relaxed 22 defect structures with PBEsol, and then, with r²SCAN, the best at each charge that the defect held. A relaxation stops, often at its first step in the second functional, once it is predicted to gain under 4 meV more in the first or 8 meV in the second, and that gain is counted. One that runs out of steps may have up to 50 meV left. The size correction (after Kumagai and Oba) uses a static permittivity of 22 to 26 by axis. Of two sites it is on the one that is lowest at a charge of −3, by 1.23 eV in PBEsol. Its other charges were started only there, and on another site its levels may differ.", "Aligned by the mean electrostatic potential, HSE06's valence-band top lies 0.27 eV below r²SCAN's, and its conduction-band bottom 0.02 eV above r²SCAN's, whose gap is 1.36 eV with the supercell's settings. Unless it is said below, a deep level stays put while those edges move, so its depth changes by that edge's shift.", "The level (+3/+1) takes more than one electron at once, but there the charge +2 lies 0.06 eV higher, so near that a negative U isn't shown.", "At a charge of −3, it has 3 Zn at 2.32 to 2.36 Å and 4 Mg at 2.62 to 2.68 Å, where P had 3 Zn at 2.44 Å and 4 Mg at 2.56 to 2.84 Å, and lies 0.3 Å off the site. At a charge of −2, with one unpaired electron, it has 3 Zn at 2.36 to 2.38 Å and 4 Mg at 2.60 to 2.74 Å, where P had 3 Zn at 2.44 Å and 4 Mg at 2.56 to 2.84 Å, and lies 0.3 Å off the site. At a charge of −1, it has 3 Zn at 2.41 to 2.44 Å and 4 Mg at 2.61 to 2.84 Å, where P had 3 Zn at 2.44 Å and 4 Mg at 2.56 to 2.84 Å, and lies 0.3 Å off the site, and one Zn atom has moved 0.9 Å off its site. At a charge of 0, with one unpaired electron and 46% of the atoms' spin on three Zn, it has 3 Zn at 2.44 to 2.54 Å and 4 Mg at 2.67 to 2.91 Å, where P had 3 Zn at 2.44 Å and 4 Mg at 2.56 to 2.84 Å, and lies 0.4 Å off the site, and one Zn atom has moved 0.9 Å off its site. At a charge of +1, it has 3 Zn at 2.48 to 2.68 Å, 4 Mg at 2.71 to 2.96 Å and 1 P at 3.00 Å, where P had 3 Zn at 2.44 Å and 4 Mg at 2.56 to 2.84 Å, and lies 0.5 Å off the site, and one Zn atom has moved 0.9 Å off its site.", "These energies put the crystal 15 meV per atom above its competing phases of other formulas, which is within the functional's error, so it is taken as level with them, which narrows the chemical potentials' range or fixes them.", "At a charge of +1 the defect can capture an electron from the conduction-band bottom, which frees 0.85 eV. The atoms then move, by 3.4 amu^½ Å in mass-weighted distance, and give 0.38 eV to phonons, so the emission peaks at 0.47 eV. Of that relaxation, 0.12 eV is the correction for the cell's size, mostly for the ions' polarisation beyond it. The motion and its forces are only those within the cell. By the forces that set off that motion, the phonons' mean energy is 23 meV, and so the Huang–Rhys factor is 17. That makes the band 0.22 eV wide at half its height in the cold, and 0.34 eV at 300 K. The two states' parabolas cross 0.14 eV up, which is the classical barrier to capture without light. Any error in HSE06's gap passes into these energies. Stiff modes rule the phonons' mean energy, so the Huang–Rhys factor is a lower bound. In our tests in GaN, this method's emission peaks were 0.15 to 0.9 eV too low.", "That near the conduction-band bottom, and at so high a charge, (−2/−3) may not lie in the gap at all, given the error of the correction for the cell's size.", "The charge 0 is stable by only 0.09 eV, which is within this method's error, so it may not be stable at all. Its structure at a charge of +3 isn't described here, and may differ by bonds that are broken or made. No charge more positive than +3 was calculated, though it may reach one, so a level may be missing, and the formation energy too high. Only the nearest neighbours are listed, so longer bonds may be left out."], "on_the_method": {"known_error": "This sort of defect wasn't checked systematically, but donors' levels deeper than 0.1 eV were 0.4 eV from measured ones on average, and anion vacancies' 0.6 eV; formation energies were 0.5 eV off for Schottky and Frenkel pairs, nearly all in halides, and a like calculation of neutral oxygen vacancies was 0.8 eV off."}}, "run_times": {"this_property": ["Our DFT code, r²SCAN single point (5 atoms, 144 k-points): 5 s on 4 vCPUs (AMD EPYC).", "Our DFT code, HSE06 single point with band energies (5 atoms, 196 k-points, bands at 3 k-points): 33 s on 16 vCPUs (AMD EPYC).", "Our DFT code, r²SCAN single point with band energies (5 atoms, 243 k-points, bands at 4 k-points): 6 s on 4 vCPUs (AMD EPYC).", "Our DFT code, r²SCAN DFPT Γ-point phonons, permittivity and Born charges with their ground state (5 atoms, 196 k-points, 600-point k-mesh for the density and further k-points of its own for the field's response): 52 s on 4 vCPUs (AMD EPYC 9R45).", "pydefect, finite-size charge corrections, 26 runs: 2 to 3 s each on 4 vCPUs (AMD EPYC), summing to 65 s.", "Its runs, timed or not, include those on the perfect crystal, and any on an element, but not those behind its hull of competing phases."]}}